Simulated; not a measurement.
{"formula": "CaSn4Te5", "space_group": "I4/mmm", "property": "Mössbauer parameters", "of": {"nucleus": "119Sn"}, "method": {"name": "r²SCAN+rVV10", "program": "dft", "known_error": "In our tests its isomer shifts missed 27 measured ones by 0.12 mm/s on average, and its splittings were typically a quarter off, and too large for tin(II)."}, "notes": ["The parameters are for atoms at rest. Velocities are for the γ ray of 23.87 keV. The splitting has the sign of eQVzz, for the excited level's tabulated quadrupole moment Q of −132 mb (Stone, IAEA, INDC(NDS)-0833, 2021). A site's number counts its element's sites in the structure's order.", "The isomer shift is against CaSnO₃ or SnO₂, from the density at the nucleus by a straight line that is fitted to the measured shifts of 27 sites. How well it ranks similar crystals hasn't been tested.", "Spin–orbit coupling is left out, which can move the gradients at and beside Sn and Te. In our tests it moved some heavy elements' by next to nothing, and Bi's in Bi₂Se₃ by over half.", "The remaining notes are on the crystal's structure and ground state.", "The ground state's two gaps alone don't show whether spin–orbit coupling has inverted the bands.", "With spin–orbit coupling a gap in r²SCAN+rVV10 is usually too narrow, unless the bands are inverted, so it needn't be nearer the real one than the gap without."], "caution": "The crystal's structure or ground state is in some doubt; see the notes after the results.", "structure": {"cell": {"a": 4.479, "c": 31.822}, "sites": [["Ca", "2a", 0, 0, 0], ["Sn", "4e", 0, 0, 0.2007], ["Sn", "4e", 0, 0, 0.3997], ["Te", "2b", 0, 0, 0.5], ["Te", "4e", 0, 0, 0.1003], ["Te", "4e", 0, 0, 0.3]], "relaxed_in": "r²SCAN+rVV10", "starting_structure": "a calculated one, made by putting other elements into a structure from the Materials Project or the Crystallography Open Database and relaxing it with the learned potential PET-OMat"}, "values": {"sites": {"Sn1": {"isomer_shift_mm_per_s": 3.56, "quadrupole_splitting_mm_per_s": -0.22, "Vzz_1e21_V_per_m2": 2.67, "asymmetry": 0, "Vzz_axis": "along c (towards a neighbouring Te)"}, "Sn2": {"isomer_shift_mm_per_s": 3.53, "quadrupole_splitting_mm_per_s": -0.14, "Vzz_1e21_V_per_m2": 1.71, "asymmetry": 0, "Vzz_axis": "along c (towards a neighbouring Te)"}}, "mean_isomer_shift_mm_per_s": 3.54}, "ground_state": {"method": "r²SCAN+rVV10", "program": "dft", "energy_above_hull_meV_per_atom": 10, "magnetic_order": "none"}, "notes_on_the_results": {"notes": ["By Löwdin's projections, Sn1's valence shell holds 1.89 s and 1.93 p electrons, of which the p orbital along the axis of Vzz holds 0.62 electrons, and the two across it 0.65 each on average; Sn2's valence shell holds 1.88 s and 1.95 p electrons, of which the p orbital along the axis of Vzz holds 0.64 electrons, and the two across it 0.65 each on average. These counts move charge from anions to cations, so they compare only between sites with like neighbours, and to about 0.03 electron. In our tests an imbalance of under 0.2 electron followed the gradient poorly. In a few test crystals an s electron was worth about +3.6 mm/s of shift, and a p electron −0.4.", "The remaining notes are on the crystal's structure and ground state.", "In r²SCAN+rVV10, a gap as narrow as this crystal's is often half the real one, or less."]}, "run_times": {"this_property": ["r²SCAN+rVV10 single point with electric field gradients (10 atoms, 144 k-points): 23 s on 4 vCPUs (AMD EPYC).", "r²SCAN+rVV10 single point (10 atoms, 144 k-points): 34 s on 4 vCPUs (AMD EPYC).", "Together these used 3.8 vCPU-minutes."]}}